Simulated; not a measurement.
{"formula": "Sc4Nb2C3Bi3", "space_group": "C2/c", "property": "relaxed structure and formation energy", "method": {"name": "r²SCAN", "program": "our DFT code", "known_error": "On compounds other than oxides and halides in our tests, it missed measured formation enthalpies by 0.06 eV per atom and volumes by 1.6% on average. Its competing phases and elements may have used any of our builds. Put on one zero, their energies agreed within 0.13 meV per atom in nine of ten, but about one magnetic run in fifty ended in another state."}, "notes": ["A learned potential took the relaxation's first steps, and DFT finished it. No distortion of lower symmetry was looked for, except any that an order of spins or orbitals brings, so the crystal may be unstable against one.", "The values with spin–orbit coupling rest on a further run, with no atom moved. All the others leave it out. In our tests on six compounds, our DFT code and VASP differed by 0.01 eV per atom on average in the coupling's effect on the formation energy.", "The hull is built from a list of measured and predicted phases of these elements, in the same method. Most of those were relaxed by a learned potential and then loosely by DFT, which in a few left the potential's cell as it was.", "In our tests the cohesive energies of 22 transition metals missed by 0.4 eV per atom on average, and a compound carries its elements' errors in proportion.", "Without spin–orbit coupling, which lowers free atoms of Tl, Pb, Bi and Po, the cohesive energy is too high.", "The states at the Fermi level are averaged over about 0.1 eV.", "A label such as Sc1 counts that element's sites, in the structure's order.", "Our list of phases has no other structure of this formula, so none was compared."], "values": {"formation_energy_eV_per_atom": -0.642, "energy_above_hull_meV_per_atom": 152, "cohesive_energy_eV_per_atom": 5.53, "band_gap_eV": 0.0, "states_at_fermi_level_per_eV_per_atom": 0.44, "unenhanced_sommerfeld_coefficient_mJ_per_K2_per_mol_of_atoms": 1.05, "density_g_per_cm3": 7.94, "volume_Å3_per_atom": 17.94, "magnetic_order": "none", "formation_energy_with_spin_orbit_eV_per_atom": -0.626, "band_gap_with_spin_orbit_eV": 0.0, "states_at_fermi_level_with_spin_orbit_per_eV_per_atom": 0.45, "dimensions_of_bonding": 3, "is_polar": false, "nearest_neighbours_Å": {"Nb–C": 2.18, "Sc–C": 2.3, "Sc–Bi": 3.09}, "neighbours": {"Sc1 and Sc2": "3 C at 2.30 to 2.33 Å, 4 Nb at 3.00 to 3.50 Å, 5 Sc at 3.04 to 3.51 Å and 3 Bi at 3.09 to 3.15 Å", "Nb": "3 C (1 at 2.18, 1 at 2.19 and 1 at 2.20 Å), 1 Nb at 2.96 Å, 8 Sc at 3.00 to 3.50 Å and 3 Bi (1 at 3.14, 1 at 3.15 and 1 at 3.20 Å)", "C1": "2 Nb at 2.18 Å and 4 Sc (2 at 2.32 and 2 at 2.33 Å) [CNb₂Sc₄ octahedron, angles 82 to 98°]", "C2": "2 Nb at 2.19 and 2.20 Å and 4 Sc (1 at 2.30, 1 at 2.31 and 2 at 2.32 Å) [CNb₂Sc₄ octahedron, angles 82 to 102°]", "Bi1 and Bi2": "4 Sc at 3.09 to 3.15 Å, 2 Nb at 3.14 to 3.20 Å and 6 Bi at 3.30 to 3.48 Å [anticuboctahedron]"}, "lowest_mixture_of_other_formulas": [{"formula": "ScBi", "space_group": "P6_3/mmc", "share_of_atoms": 0.5, "formation_energy_eV_per_atom": -0.85, "structure_is_from": "our own calculations"}, {"formula": "ScNb2C3", "space_group": "Pnma", "share_of_atoms": 0.5, "formation_energy_eV_per_atom": -0.737, "structure_is_from": "Alexandria"}], "energy_above_that_mixture_meV_per_atom": 152}, "structure": {"cell": {"a": 10.181, "b": 5.904, "c": 14.706, "beta": 103.09}, "sites": [["Sc", "8f", 0.1104, 0.0735, 0.0826], ["Sc", "8f", 0.2177, 0.0891, 0.4172], ["Nb", "8f", 0.0638, 0.4127, 0.926], ["C", "4c", 0.25, 0.25, 0], ["C", "8f", 0.0791, 0.262, 0.5], ["Bi", "4e", 0, 0.9051, 0.25], ["Bi", "8f", 0.1628, 0.4224, 0.2491]], "relaxed_in": "r²SCAN", "before_relaxation": {"source": "a calculated one from the Open Quantum Materials Database", "space_group": "C2/c", "cell": {"a": 10.195, "b": 5.905, "c": 14.834, "beta": 103.01}, "sites": [["Sc", "8f", 0.1103, 0.0742, 0.082], ["Sc", "8f", 0.2182, 0.0886, 0.4178], ["Nb", "8f", 0.0637, 0.4127, 0.9259], ["C", "4c", 0.25, 0.25, 0], ["C", "8f", 0.0794, 0.2614, 0.5], ["Bi", "4e", 0, 0.9072, 0.25], ["Bi", "8f", 0.1632, 0.4221, 0.2491]]}}, "notes_on_the_results": {"notes": ["Through its 3 C, each Sc shares edges with 2 Sc and 1 Nb, and corners with 5 Sc (Sc–C–Sc 93 to 180°) and 4 Nb. Through its 3 C, Nb shares edges with 2 Sc and 1 Nb, and corners with 8 Sc and 1 Nb (Nb–C–Nb 180°). That count leaves out Bi.", "The formation energy is relative to hcp Sc (ferromagnetic in r²SCAN, unlike the real metal; the moments lower that metal by about 40 meV per Sc atom), bcc Nb, graphite and rhombohedral Bi.", "No lower state came from starting with parallel or opposed spins."]}, "run_times": {"relaxation_and_ground_state": ["The learned potential PET-MAD, first guess at the structure, which DFT may not use (24 atoms): 11 s on 4 vCPUs (Intel Xeon).", "Our DFT code, r²SCAN single point (24 atoms, 24 k-points, spin-polarised): 44 s on 4 vCPUs (Intel Xeon).", "Our DFT code, r²SCAN single point, 11 runs: from 5 s (24 atoms, 100 k-points, light settings) to 53 s (24 atoms, 72 k-points, spin-polarised, light settings) on 16 vCPUs, summing to 4.3 min.", "Our DFT code, r²SCAN relaxation, 2 runs (24 atoms): 41 s (96 k-points, 6 steps) and 70 s (243 k-points, 4 steps) on 16 vCPUs (Intel Xeon).", "Our DFT code, r²SCAN single point with band energies (24 atoms, 120 k-points, bands at 164 k-points): 52 s on 16 vCPUs (Intel Xeon).", "Our DFT code, r²SCAN single point with density of states (24 atoms, 50 k-points, 400-point k-mesh for the density of states): 14 s on 16 vCPUs (AMD EPYC).", "Our DFT code, r²SCAN+SOC single point with density of states (24 atoms, 50 k-points, 400-point k-mesh for the density of states): 2.0 min on 16 vCPUs (Intel Xeon).", "Together these used 2.5 vCPU-hours."]}}